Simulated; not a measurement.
{"formula": "Sr2Zn2O2SeS", "space_group": "P3m1", "property": "self-trapping of a carrier as a small polaron", "of": {"carrier": "electron"}, "method": {"name": "r²SCAN supercell at one k-point, searched from several distortions in PBEsol, with the carrier's self-interaction avoided by taking its energy from an orbital of the distorted, neutral cell and its forces from a run with a twentieth of it, and corrected for the cell's size", "program": "VASP 6.6.1, with our DFT code for the permittivities, and pydefect 0.10.1 for the correction", "known_error": "In 34 cases in oxides and halides, of which only three were free holes, it agreed with measurement on whether a carrier traps itself."}, "notes": ["A starting distortion around a single atom was calculated for Zn, and for no other element.", "Only a few of the crystal's bonds and sites were distorted, so a trap elsewhere isn't ruled out.", "The remaining notes are on the crystal's structure and ground state.", "The gap in r²SCAN is typically 20 to 30% too narrow, by our tests."], "structure": {"cell": {"a": 3.968, "c": 11.684}, "sites": [["Sr", "1a", 0, 0, 0], ["Sr", "1b", "1/3", "2/3", 0.4887], ["Zn", "1c", "2/3", "1/3", 0.2643], ["Zn", "1c", "2/3", "1/3", 0.7754], ["O", "1c", "2/3", "1/3", 0.4257], ["O", "1c", "2/3", "1/3", 0.9369], ["Se", "1a", 0, 0, 0.6931], ["S", "1b", "1/3", "2/3", 0.1945]], "relaxed_in": "r²SCAN", "starting_structure": "a calculated one from the Open Quantum Materials Database"}, "values": {"trapping_energy_eV": 0.0}, "ground_state": {"method": "r²SCAN", "program": "our DFT code", "energy_above_hull_meV_per_atom": 3, "magnetic_order": "none"}, "notes_on_the_results": {"notes": ["The supercell has 56 atoms, and its images lie 10.5 Å apart. In that cell, at one mean-value k-point, away from Γ, VASP relaxed three starting distortions with PBEsol, and then with r²SCAN the lowest that stayed localised and the likeliest that didn't. In r²SCAN, at that k-point, the undistorted cell's lowest empty orbital is 44% on Zn, 36% on S, 8% on O and 7% on Sr, counting only what lies within spheres about the atoms, which would miss much of it if it is s-like.", "No self-trapped electron was found. Held on a single Zn (one with 1 O and 3 S neighbours), it costs 0.43 eV more than a free electron at the conduction-band bottom, and is on the verge of spreading out. So the trapping energy is given as 0. A large polaron, wider than the cell, isn't ruled out."]}, "run_times": {"this_property": ["Our DFT code, r²SCAN single point (8 atoms, 72 k-points): 7 s on 4 vCPUs (AMD EPYC).", "Our DFT code, r²SCAN DFPT Γ-point phonons, permittivity and Born charges with their ground state (8 atoms, 144 k-points, further k-points of its own for the field's response): 40 s on 16 vCPUs (AMD EPYC).", "pydefect, finite-size charge corrections, 2 runs: 3 to 4 s each on 4 vCPUs (AMD EPYC)."]}}